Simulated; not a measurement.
{"formula": "Mn2Fe3", "space_group": "P4/mmm", "property": "relaxed structure and formation energy", "method": {"name": "r²SCAN", "program": "dft", "known_error": "On magnetic metals in our tests, it missed measured formation enthalpies by 0.08 eV per atom and volumes by 2% on average. Its competing phases and elements may have used one too. Put on one zero, their energies agreed within 0.13 meV per atom in nine of ten, but about one magnetic run in fifty ended in another state."}, "notes": ["A learned potential took the relaxation's first steps, and DFT finished it. No distortion of lower symmetry was looked for, except any that an order of spins or orbitals brings, so the crystal may be unstable against one.", "The hull is built from a list of measured and predicted phases of these elements, in the same method. Most of those were relaxed by a learned potential and then loosely by DFT, which in a few left the potential's cell as it was.", "In our tests the cohesive energies of 22 transition metals missed by 0.4 eV per atom on average, and a compound carries its elements' errors in proportion.", "The states at the Fermi level are averaged over about 0.1 eV.", "A label such as Mn1 counts that element's sites, in the structure's order.", "The formation energy is relative to antiferromagnetic δ-Mn (lower in r²SCAN than its usual form) and ferromagnetic bcc Fe.", "r²SCAN puts the magnetic metals Cr, Fe and Co too low in energy beside many of their compounds, so one that has been made can seem unstable, most of all where that element is among its competing phases. In our tests, the formation energies of CoSb, Co₂P, Zr₂Co, HfCo₂, FeGe, FeSi and Cr₃Si lay about 0.1 to 0.2 eV per atom above measured ones, but those of Pt's alloys with Cr or Fe (CrPt₃, FePt, FePt₃ and Fe₃Pt) lay about as far below.", "r²SCAN can give a metal moments that are too large, or that the real one lacks, and can choose the wrong order.", "r²SCAN's large moments on Mn made several metals' volumes over 5% too large in our tests."], "caution": "Some of these results are doubtful; see the notes after them.", "values": {"formation_energy_eV_per_atom": 0.123, "energy_above_hull_meV_per_atom": 123, "cohesive_energy_eV_per_atom": 3.97, "band_gap_eV": 0.0, "states_at_fermi_level_per_eV_per_atom": 0.52, "unenhanced_sommerfeld_coefficient_mJ_per_K2_per_mol_of_atoms": 1.23, "density_g_per_cm3": 7.2, "volume_Å3_per_atom": 12.8, "magnetic_order": "ferrimagnetic", "kind_of_order_is_decided_in_this_method": true, "net_moment_μB_per_formula_unit": 2.56, "dimensions_of_bonding": 3, "is_polar": false, "nearest_neighbours_Å": {"Fe–Fe": 2.47, "Mn–Fe": 2.61}, "neighbours": {"Mn1": "8 Fe (4 at 2.61 and 4 at 2.62 Å) and 4 Mn at 2.70 Å [cuboctahedron]", "Mn2": "8 Fe at 2.64 Å and 4 Mn at 2.70 Å [cuboctahedron]", "Fe1": "12 Fe (8 at 2.47 and 4 at 2.70 Å) [cuboctahedron]", "Fe2": "8 Mn at 2.64 Å and 4 Fe at 2.70 Å [cuboctahedron]", "Fe3": "8 Fe (4 at 2.47 and 4 at 2.70 Å) and 4 Mn at 2.61 Å [cuboctahedron]", "Fe4": "8 Mn (4 at 2.62 and 4 at 2.64 Å) and 4 Fe at 2.70 Å [cuboctahedron]"}, "lowest_mixture_of_other_formulas": [{"formula": "Fe", "share_of_atoms": 0.6}, {"formula": "Mn", "share_of_atoms": 0.4}], "energy_above_that_mixture_meV_per_atom": 123}, "structure": {"cell": {"a": 2.697, "c": 17.594}, "sites": [["Mn", "2g", 0, 0, 0.1906], ["Mn", "2g", 0, 0, 0.3963], ["Fe", "1a", 0, 0, 0], ["Fe", "1d", 0.5, 0.5, 0.5], ["Fe", "2h", 0.5, 0.5, 0.0896], ["Fe", "2h", 0.5, 0.5, 0.2927]], "relaxed_in": "r²SCAN", "before_relaxation": {"source": "a guess, made by putting other elements into another crystal's structure, and relaxing or resizing it with learned potentials", "space_group": "P4/mmm", "cell": {"a": 2.508, "c": 19.01}, "sites": [["Mn", "2g", 0, 0, 0.2026], ["Mn", "2g", 0, 0, 0.3995], ["Fe", "1a", 0, 0, 0], ["Fe", "1d", 0.5, 0.5, 0.5], ["Fe", "2h", 0.5, 0.5, 0.1026], ["Fe", "2h", 0.5, 0.5, 0.3001]]}}, "notes_on_the_results": {"notes": ["Another structure of this formula, one from Alexandria in space group C2/c, lies 32 meV per atom above the crystal.", "A non-collinear magnetic order, of which none was calculated, is likely to be lower.", "In its magnetic order, a distortion shifts atoms by up to 0.04 Å, which is averaged out in the structure that is given."]}, "run_times": {"relaxation_and_ground_state": ["The learned potential PET-OMat, first guess at the structure, which DFT may not use (10 atoms): 9 s on 4 vCPUs (AMD EPYC).", "r²SCAN single point, 91 runs (10 atoms, spin-polarised): from 11 s (98 k-points) to 59 s (676 k-points) on 4 vCPUs, summing to 47 min.", "r²SCAN single point, 2 runs (20 atoms, 200 k-points, spin-polarised, light settings): 15 s each on 16 vCPUs (AMD EPYC).", "r²SCAN relaxation, 7 runs (10 atoms, spin-polarised): from 12 s (324 k-points, 4 steps) to 34 s (392 k-points, 7 steps) on 16 vCPUs (AMD EPYC), summing to 2.7 min.", "r²SCAN single point, with its SCF unconverged (10 atoms, 392 k-points, spin-polarised, light settings): 3.4 min on 4 vCPUs (AMD EPYC).", "r²SCAN single point, 2 runs (spin-polarised, light settings): 57 s (20 atoms, 200 k-points) and 2.6 min (10 atoms, 392 k-points) on 16 vCPUs (AMD EPYC).", "r²SCAN single point (10 atoms, 392 k-points, spin-polarised, light settings): 2.4 min on 4 vCPUs (Intel Xeon).", "r²SCAN single point with band energies (10 atoms, 676 k-points, bands at 198 k-points, spin-polarised): 36 s on 16 vCPUs (AMD EPYC).", "Together these used 5.5 vCPU-hours."]}}